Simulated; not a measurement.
{"formula": "Rh5Ir7", "space_group": "C2/m", "property": "Bader charges", "method": {"name": "r²SCAN, with Bader's analysis of the density", "program": "our DFT code", "known_error": "In our tests on over 100 crystals, our DFT code's and VASP's mean charges of an element differed by 0.01 e in the median, and by about 0.3 e at most, in perchlorates, where our DFT code's match a calculation with all the electrons."}, "notes": ["Sites are numbered by element in the order of the structure's list, and are given only where an element's atoms differ by 0.05 e or more.", "A Bader charge is not an oxidation state: in a salt it's usually smaller, and in an alloy it also counts how the atoms share the space.", "Our own script averages the atoms' charges, and gives any maximum of the density on a bond between two like atoms of a non-metal or metalloid to those atoms.", "Electrons between the atoms, as in an electride, count as an atom's unless the density has a maximum there.", "The values leave out spin–orbit coupling."], "values": {"mean_charges_e": {"Rh": 0.09, "Ir": -0.06}, "charges_of_unlike_sites_e": {"Rh1": 0.13, "Rh2": 0.09, "Rh3": 0.07, "Ir1": -0.06, "Ir2": -0.06, "Ir3": -0.04, "Ir4": -0.09}, "mean_basin_volumes_Å3": {"Rh": 13.1, "Ir": 14.6}}, "structure": {"cell": {"a": 14.072, "b": 2.707, "c": 9.991, "beta": 117.91}, "sites": [["Rh", "2a", 0, 0, 0], ["Rh", "4i", 0.166, 0, 0.4978], ["Rh", "4i", 0.3049, 0, 0.2501], ["Ir", "2d", 0, 0.5, 0.5], ["Ir", "4i", 0.0263, 0, 0.7496], ["Ir", "4i", 0.3324, 0, 0], ["Ir", "4i", 0.3617, 0, 0.7509]], "relaxed_in": "r²SCAN", "starting_structure": "a calculated one from the Alexandria database"}, "ground_state": {"method": "r²SCAN", "program": "our DFT code", "energy_above_hull_meV_per_atom": 32, "magnetic_order": "none"}, "run_times": {"this_property": ["Our DFT code, r²SCAN single point with Bader charges (12 atoms, 500 k-points): 24 s on 16 vCPUs (Intel Xeon)."]}}